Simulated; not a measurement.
{"formula": "MgP2O6", "space_group": "C2/c", "property": "point defect", "of": {"defect": "O vacancy", "site": ["O", "8f", 0.0289, 0.3809, 0.4033]}, "method": {"name": "r²SCAN supercell at one k-point, searched from several starting structures in PBEsol, corrected for its size, and set against HSE06's band edges", "program": "VASP 6.6.1, with our DFT code for the band edges and the permittivity, and pydefect 0.10.1 for the correction", "known_error": "Seven anion vacancies' levels were 0.6 eV from measured ones on average; formation energies were 0.5 eV off for Schottky and Frenkel pairs, nearly all in halides, and a like calculation of neutral oxygen vacancies was 0.8 eV off."}, "notes": ["The remaining notes are on the crystal's structure and ground state.", "The gap in r²SCAN is typically 20 to 30% too narrow, by our tests."], "caution": "Some of these results are doubtful; see the notes after them.", "structure": {"cell": {"a": 11.749, "b": 8.261, "c": 9.982, "beta": 119.04}, "sites": [["Mg", "4c", 0.25, 0.25, 0], ["Mg", "4e", 0, 0.5526, 0.25], ["P", "8f", 0.0088, 0.2383, 0.4768], ["P", "8f", 0.1972, 0.0096, 0.6967], ["O", "8f", 0.0289, 0.3809, 0.4033], ["O", "8f", 0.0493, 0.2588, 0.9185], ["O", "8f", 0.0759, 0.1072, 0.1517], ["O", "8f", 0.1444, 0.146, 0.5665], ["O", "8f", 0.2016, 0.4191, 0.8246], ["O", "8f", 0.2333, 0.0795, 0.8474]], "relaxed_in": "r²SCAN", "starting_structure": "a calculated one from the Materials Project"}, "values": {"host_band_gap_eV": 7.74, "stable_charges": [2, 1, 0], "further_charges_may_be_stable": true, "transition_levels": [{"charges": "+2/+1", "above_valence_band_eV": 1.33, "below_conduction_band_eV": 6.41}, {"charges": "+1/0", "above_valence_band_eV": 2.03, "below_conduction_band_eV": 5.71}], "formation_energy_with_fermi_level_at_valence_band_top_eV": {"+2": -2.35, "+1": -1.02, "0": 1.01}, "formation_energy_with_fermi_level_in_mid_gap_eV": 1.01, "growth_for_these_energies": {"favours_the_defect": "most", "chemical_potentials_from_elements_at_0_K_eV": {"O": -3.23}, "in_equilibrium_with": ["elemental P", "solid Mg₂P₂O₇ from the Materials Project"]}, "opposite_growth": {"chemical_potentials_from_elements_at_0_K_eV": {"O": -1.1}, "in_equilibrium_with": ["O₂ gas at 1000 K and 1 bar"], "adds_to_formation_energy_eV": 2.13}, "unpaired_electrons": {"+2": 0, "+1": 1, "0": 0}, "capture_of_a_carrier": {"charge_before": 1, "captures": "electron", "zero_phonon_line_eV": 5.71, "relaxation_energy_eV": 2.01, "mean_phonon_energy_meV": 89, "huang_rhys_factor": 22.6, "classical_barrier_to_nonradiative_capture_eV": 1.69, "emission_peak_if_radiative_eV": 3.69, "emission_width_at_300_K_eV": 1.03}}, "ground_state": {"method": "r²SCAN", "program": "our DFT code", "energy_above_hull_meV_per_atom": 0, "magnetic_order": "none"}, "notes_on_the_results": {"notes": ["Charges from +2 to 0 were calculated, in a supercell of 108 atoms whose images lie 10.0 Å apart. There, at one mean-value k-point, away from Γ, VASP relaxed eight defect structures with PBEsol, and then, with r²SCAN, the best at each charge that the defect held. A relaxation stops, often at its first step in the second functional, once it is predicted to gain under 4 meV more in the first or 8 meV in the second, and that gain is counted. One that runs out of steps may have up to 50 meV left. The size correction (after Kumagai and Oba) uses a static permittivity of 4.6 to 6.0 by axis. Of three sites it is on the one that is lowest at a charge of +2, by 0.05 and 0.86 eV in PBEsol. Its other charges were started only there, and on another site its levels may differ. Of the six sites that O has, only three were calculated.", "Aligned by the mean electrostatic potential, HSE06's valence-band top lies 0.87 eV below r²SCAN's, and its conduction-band bottom 0.35 eV above r²SCAN's, whose gap is 6.52 eV with the supercell's settings. Unless it is said below, a deep level stays put while those edges move, so its depth changes by that edge's shift.", "At a charge of +2, one P atom nearby moves 1.0 Å away from the site, and then has 4 O at 1.46 to 1.70 Å. At a charge of +1, with one unpaired electron and 70% of the atoms' spin on one P and one O, its nearest P (at first 1.47 Å away) moves about 0.15 Å outwards. At a charge of 0, its nearest P (at first 1.47 Å away) moves about 0.15 Å inwards.", "At a charge of +1 the defect can capture an electron from the conduction-band bottom, which frees 5.71 eV. The atoms then move, by 2.8 amu^½ Å in mass-weighted distance, and give 2.01 eV to phonons, so the emission peaks at 3.69 eV. Of that relaxation, 0.39 eV is the correction for the cell's size, mostly for the ions' polarisation beyond it. The motion and its forces are only those within the cell. By the forces that set off that motion, the phonons' mean energy is 89 meV, and so the Huang–Rhys factor is 23. That makes the band 1.00 eV wide at half its height in the cold, and 1.03 eV at 300 K. The two states' parabolas cross 1.7 eV up, which is the classical barrier to capture without light. Any error in HSE06's gap passes into these energies. Stiff modes rule the phonons' mean energy, so the Huang–Rhys factor is a lower bound. The electron is taken from its band's edge, though by this method it first traps itself in this crystal, by 1.69 eV, which would lower the zero-phonon line by as much. In our tests in GaN, this method's emission peaks were 0.15 to 0.9 eV too low.", "No run was made at a negative charge, since the search stops where PBEsol shows no level of the defect's own for more electrons, so such a state isn't ruled out.", "O₂ is taken as no richer than at 1000 K and 1 bar, and all else is at 0 K. With the Fermi level less than 1.17 eV above the valence-band top its energy is below zero, so it would form until it had pushed the Fermi level back.", "Only the nearest neighbours are listed, so longer bonds may be left out. HSE06 often makes so wide a gap too narrow, by a few tenths of an eV or, in the widest, by over 2 eV, so levels may lie further from one edge or both than is given, and one just inside the true gap may be missed. The edges' error also passes into the formation energies of charged states, and of those with a shallow or localised carrier.", "Another form of this crystal is 2 meV per atom lower, so this one may be unstable to a distortion that this supercell can't hold."]}, "run_times": {"this_property": ["Our DFT code, r²SCAN single point (36 atoms, 30 k-points): 37 s on 4 vCPUs (AMD EPYC).", "Our DFT code, HSE06 single point with band energies (36 atoms, 16 k-points, bands at 1 k-point): 1.8 min on 16 vCPUs (AMD EPYC).", "Our DFT code, r²SCAN single point with band energies (36 atoms, 48 k-points, bands at 4 k-points): 10 s on 16 vCPUs (AMD EPYC).", "Our DFT code, r²SCAN DFPT Γ-point phonons, permittivity and Born charges with their ground state (36 atoms, 30 k-points, further k-points of its own for the field's response): 94 s on 16 vCPUs (AMD EPYC).", "pydefect, finite-size charge corrections, 9 runs: 2 to 4 s each on 4 vCPUs, summing to 25 s.", "Its runs, timed or not, include those on the perfect crystal, and any on an element, but not those behind its hull of competing phases."]}}